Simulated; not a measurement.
{"formula": "K2AgCl3F", "space_group": "Immm", "property": "magnetic ground state among collinear orders", "method": {"name": "r²SCAN+rVV10", "program": "dft", "known_error": "On oxides and halides that come out as metals without a U in our tests, it told rightly whether a magnet has a net moment or is an antiferromagnet in 25 of 44, and gave moments to 32 of 38 that have no magnetic order. Its competing phases and elements may have used any of our builds. Put on one zero, their energies agreed within 0.13 meV per atom in nine of ten, but about one magnetic run in fifty ended in another state."}, "notes": ["This is the lowest state found from six collinear starts."], "caution": "Some of these results are doubtful; see the notes after them.", "structure": {"cell": {"a": 4.332, "b": 4.887, "c": 16.011}, "sites": [["K", "4i", 0, 0, 0.3579], ["Ag", "2a", 0, 0, 0], ["Cl", "2d", 0.5, 0, 0.5], ["Cl", "4i", 0, 0, 0.1646], ["F", "2b", 0, 0.5, 0.5]], "relaxed_in": "r²SCAN+rVV10", "starting_structure": "a calculated one from the Alexandria database"}, "values": {"magnetic_order": "none", "kind_of_order_is_decided_in_this_method": true, "net_moment_μB_per_formula_unit": 0.0}, "ground_state": {"method": "r²SCAN+rVV10", "program": "dft", "energy_above_hull_meV_per_atom": 39}, "notes_on_the_results": {"notes": ["By the formula's charges, there are holes on its Ag or its anions, which r²SCAN+rVV10 may spread too far. So the real crystal may have moments or a gap, as most other salts with such holes do in our calculations."]}}